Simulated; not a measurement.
{"formula": "Sc4CoNi2Pd", "space_group": "R-3m", "property": "altermagnetism and spin splitting", "method": {"name": "r²SCAN", "program": "dft", "known_error": "Its classing of a given order agreed with a second analysis for all 137 antiferromagnets in our tests, so it is as sure as the calculated order and structure."}, "notes": ["The remaining notes are on the crystal's structure and ground state.", "r²SCAN puts the magnetic metals Cr, Fe and Co too low in energy beside many of their compounds, so one that has been made can seem unstable, most of all where that element is among its competing phases.", "r²SCAN can give a metal moments that are too large, or that the real one lacks, and can choose the wrong order."], "values": {"is_altermagnet": false, "largest_spin_moment_within_a_sphere_μB": 1.39}, "structure": {"cell": {"a": 4.513, "c": 22.099}, "sites": [["Sc", "6c", 0, 0, 0.1221], ["Sc", "6c", 0, 0, 0.3722], ["Co", "3a", 0, 0, 0], ["Ni", "6c", 0, 0, 0.2507], ["Pd", "3b", 0, 0, 0.5]], "relaxed_in": "r²SCAN", "starting_structure": "a calculated one from the Alexandria database"}, "ground_state": {"method": "r²SCAN", "program": "dft", "energy_above_hull_meV_per_atom": 25, "magnetic_order": "antiferromagnetic"}, "notes_on_the_results": {"notes": ["In the calculated order, spins are parallel out to 4.51 Å, and opposed in half of the Co–Co pairs at 7.82 Å and in half at 9.02 Å. The real crystal's pattern can be another.", "It isn't an altermagnet, since a translation takes one spin's atoms to the other's, which makes the two spins' bands the same at every k-point. None of the orders that were searched is one."]}}